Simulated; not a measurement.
{"molecule": "Ta(NH2)5", "what": "How pentaamidotantalum ionises, takes up an electron and breaks into ions, in the gas", "formula": "H10N5Ta", "ligands": {"NH2": "amido"}, "about": "Each species is calculated as one molecule in vacuum, in its lowest form found. Molecules are chosen to fill series, and some have never been made.", "series": ["The ions of TaX5, in the gas", "The ions of TaF₅₋ₙ(NH2)ₙ, in the gas", "The ions of TaCl₅₋ₙ(NH2)ₙ, in the gas", "The ions of Ta(NH2)ₙ, in the gas", "Ions by the loss of X from TaX5, in the gas", "Ions by the loss of NH2 from Ta(NH2)ₙ, in the gas"], "method": {"program": "PySCF 2.15.1, with density fitting. Our own code converges most of its orbitals, by direct minimisation, moves the atoms, and does some of its sums in a faster order.", "structures": "Relaxed in ωB97X-D3(BJ) and def2-TZVP (def2-SVP on C and H past 12 atoms), with core potentials beyond Kr, and with diffuse s and p functions for an anion. Differences of its forces gave the harmonic vibrations. Hirshfeld's charges and spins rest on spherical, spin-restricted Hartree–Fock atoms in their ground configurations, with fractional fillings.", "search": "A neutral's shapes, conformers and spins were searched with the learned potential OrbMol-v2, and then with DFT. Each ion was relaxed in its likely spins, first in def2-SVP, from the neutral's structure, from forms that the potential proposed and, with up to 8 atoms, from stretched and bent ones. It's the lowest form that any start reached, even if its bonds changed. Other isomers weren't searched for, and may lie lower.", "energies": "Differences of single points on those structures, with all electrons and scalar relativity (X2C), in x2c-TZVPPall with diffuse s, p and d functions (on H, x2c-TZVPall with a diffuse s). Each electronic state is the lowest found in ωB97X-D3(BJ), and the other methods start from it. Open shells are unrestricted, and so is a singlet where that was found to lower it. The main method is ωB97M-V, whose VV10 term is added after convergence, and B2GP-PLYP is a double hybrid. Each species has the spin that is lowest in ωB97M-V, unless all three other functionals put another lower. PBE0, and r²SCAN more so, tend to spread a hole or an extra electron too widely, which makes such ions too stable. An anion counts only if it holds its electron, in ωB97M-V and at its own structure, since the energy of one that doesn't depends on the basis.", "CCSD(T)": "On BHandHLYP's determinant of the same state, in x2c-QZVPPall with diffuse s to f functions (on H, x2c-TZVPPall with diffuse s and p). The empty orbitals are cut to the natural ones with fillings over about 10⁻⁴, and MP2 adds the rest. The valence is correlated, with the outer core of groups 1 to 12 and the filled d shell of groups 13 and 14. It isn't extrapolated to a complete basis.", "shared_terms": "Every method's value includes the same spin–orbit shift, from two-component X2C with Boettger's screening, in a split-valence basis, with 30% exact and 70% non-collinear Slater exchange, whose spin part is scaled where a transition metal's spin would otherwise change. In tests that scaling itself lowered a state by up to 0.14 eV (2% of an ionisation energy), and which states had it isn't recorded. The shift can also miss much of a degenerate level's lowering, which matters most in small radicals of heavy metals. Adiabatic values and thresholds are for 0 K, with the same unscaled zero-point energies. Vertical ones have none. An affinity is positive where the anion lies below the neutral.", "neutrals_whose_search_was_refined_in_PBE0-D3(BJ)_in_dft": ["Ta(NH2)5", "Ta(NH2)4", "NH2"]}, "checks_against_measurements": ["On 24 measured vertical ionisation energies of transition metals' compounds (d⁰ and d¹⁰ halides and oxides, metallocenes and two carbonyls), ωB97M-V is off by a mean of 0.22 eV (2.3%), which passes the limit of 5% that was set beforehand, as do its trends. It had no case like this one, so this counts as unchecked.", "On 23 measured adiabatic ionisation energies of transition metals' compounds (small oxides, carbonyls, Cp compounds and three monofluorides), ωB97M-V is off by a mean of 0.22 eV (2.9%), which passes the limit of 5% that was set beforehand, as do its trends. It had no case like this one, so this counts as unchecked.", "On 36 measured adiabatic electron affinities of transition metals' compounds (mostly oxides and carbonyls, with only two halides), ωB97M-V is off by a mean of 0.20 eV (9.8%), which passes the limit of 12% that was set beforehand, as do its trends. It had no case like this one, so this counts as unchecked.", "On 14 measured vertical detachment energies (two thirds of them of metal halides' closed-shell anions), ωB97M-V is off by a mean of 0.13 eV (2.7%), but that is too few to judge. It gave no value for 1 more. Its mean signed error is -2.0%, and its largest is 0.22 eV. Its differences between related molecules are 17% off, and 5 of the 5 that are clearly not zero have the right sign. The other methods' mean errors are PBE0-D3(BJ) 11.1% on 14, r²SCAN-D4 15.0% on 14, B2GP-PLYP-D3(BJ) 5.4% on 14, CCSD(T) 1.2% on 14.", "On 16 measured thresholds of dissociative ionisation (of halomethanes, three hydrides and three carbonyls), ωB97M-V is off by a mean of 0.25 eV (2.1%), which passes the limit of 3% that was set beforehand, as do its trends. It had no case like this one, so this counts as unchecked.", "Vertical affinities and the other thresholds have no check of their own."], "check_of_the_search": "120 of these molecules, of up to 25 atoms, were drawn at random and calculated again from other starts, with twice the search. Of 63 main-group ones, 59 kept their ionisation energies and adiabatic affinity within 0.05 eV (about 0.5% of an ionisation energy), and in 1 a value changed by over 0.2 eV or only one search found the ion. Of 57 with a transition metal, 54 kept their ionisation energies and adiabatic affinity within 0.05 eV (about 0.5% of an ionisation energy), and in none a value changed by over 0.2 eV or only one search found the ion.", "check_in_a_second_code": "Psi4 1.11 repeated ωB97M-V's single points for 56 small molecules drawn at random, from its own first guess and with no search for the electronic state. Of 99 adiabatic ionisation energies and affinities, 88 agree within 0.02 eV (about 0.2% of an ionisation energy, or 1% of an affinity), and 9 differ by over 0.1 eV. In 8 of those Psi4's total energies are the higher, as they would be if it stopped in a higher state. The median difference is 0.3 meV. ", "ionisation": {"vertical_ionisation_energy": {"eV": {"ωB97M-V": 8.5, "PBE0-D3(BJ)": 8.04, "r²SCAN-D4": 7.74, "B2GP-PLYP-D3(BJ)": 8.36, "CCSD(T)": 8.41}, "agreement": "They agree on its sign, and span 0.76 eV (9% of ωB97M-V's).", "of_which_eV": {"spin–orbit": 0.0}}, "adiabatic_ionisation_energy": {"eV": {"ωB97M-V": 7.64, "PBE0-D3(BJ)": 7.44, "r²SCAN-D4": 7.36, "B2GP-PLYP-D3(BJ)": 7.59, "CCSD(T)": 7.68}, "agreement": "They agree on its sign, and span 0.32 eV (4% of ωB97M-V's).", "of_which_eV": {"zero-point": 0.0, "spin–orbit": -0.02}}, "the_ion's_relaxation_from_the_neutral's_structure_in_ωB97M-V_eV": -0.84, "the_orbital_that_is_emptied_in_ωB97M-V": {"percent_on": {"N 2p": 98}, "rms_radius_Å": 2.2, "without_that_electron_it_is_a": "doublet"}}, "attachment": {"adiabatic_electron_affinity": {"eV": {"ωB97M-V": 0.05, "PBE0-D3(BJ)": -0.08, "r²SCAN-D4": -0.17, "B2GP-PLYP-D3(BJ)": -0.08, "CCSD(T)": 0.06}, "agreement": "They disagree on its sign, and span 0.23 eV.", "of_which_eV": {"zero-point": 0.11, "spin–orbit": -0.01}}, "anion's_vertical_detachment_energy": {"eV": {"ωB97M-V": 0.55, "PBE0-D3(BJ)": 0.46, "r²SCAN-D4": 0.36, "B2GP-PLYP-D3(BJ)": 0.41, "CCSD(T)": 0.52}, "agreement": "They agree on its sign, and span 0.19 eV (35% of ωB97M-V's).", "of_which_eV": {"spin–orbit": 0.01}}, "the_extra_electron's_orbital_in_the_relaxed_anion_in_ωB97M-V": {"percent_on": {"Ta 5d": 81, "H 1s": 14, "beyond the free atoms' filled and partly filled shells": 5}, "rms_radius_Å": 1.6, "without_that_electron_it_is_a": "singlet"}, "notes": ["At the neutral's structure, Ta(NH2)5⁻ isn't bound in these calculations, so no vertical affinity is given."]}, "breaking": {"a_threshold_is": "The least energy that an electron has to bring, for two parts at rest in their lowest forms. An ion can appear later than that, since no barrier or rate of breaking is calculated, and attachment happens only at the molecule's resonances, which aren't calculated either. A negative threshold means that the step gives out energy. To break a bond into neutrals or an ion pair, an electron usually has to excite the molecule first, which can take several eV more than the energy given. Only the breaks that are listed were calculated, and another, such as one within a ligand or the loss of H2 or HX, may need less.", "breaks": [{"parts": [{"species": "Ta(NH2)4", "name": "tetraamidotantalum", "spins": {"Ta(NH2)4": "doublet", "Ta(NH2)4⁺": "singlet", "Ta(NH2)4⁻": "singlet"}, "in_ωB97M-V_eV": {"adiabatic ionisation energy": 5.03, "adiabatic electron affinity": -0.25}}, {"species": "NH2", "name": "amino radical", "spins": {"NH2": "doublet", "NH2⁺": "triplet", "NH2⁻": "singlet"}, "in_ωB97M-V_eV": {"adiabatic ionisation energy": 11.11, "adiabatic electron affinity": 0.67}}], "thresholds": [{"bond dissociation energy at 0 K": "Ta(NH2)5 → Ta(NH2)4 + NH2", "eV": {"ωB97M-V": 3.54, "PBE0-D3(BJ)": 3.46, "r²SCAN-D4": 3.55, "B2GP-PLYP-D3(BJ)": 3.65, "CCSD(T)": 3.64}, "agreement": "They agree on its sign, and span 0.19 eV (5% of ωB97M-V's).", "of_which_eV": {"zero-point": -0.21, "spin–orbit": -0.01}}, {"dissociative ionisation": "e⁻ + Ta(NH2)5 → Ta(NH2)4⁺ + NH2 + 2 e⁻", "eV": {"ωB97M-V": 8.57, "PBE0-D3(BJ)": 8.4, "r²SCAN-D4": 8.37, "B2GP-PLYP-D3(BJ)": 8.56, "CCSD(T)": 8.66}, "agreement": "They agree on its sign, and span 0.29 eV (3% of ωB97M-V's).", "of_which_eV": {"zero-point": -0.18, "spin–orbit": -0.03}, "dissociation_energy_of_Ta(NH2)5⁺_into_these_in_ωB97M-V_eV": 0.94}, {"dissociative ionisation": "e⁻ + Ta(NH2)5 → Ta(NH2)4 + NH2⁺ + 2 e⁻", "eV": {"ωB97M-V": 14.65, "PBE0-D3(BJ)": 14.55, "r²SCAN-D4": 14.64, "B2GP-PLYP-D3(BJ)": 14.73, "CCSD(T)": 14.77}, "agreement": "They agree on its sign, and span 0.22 eV (2% of ωB97M-V's).", "of_which_eV": {"zero-point": -0.27, "spin–orbit": -0.01}, "dissociation_energy_of_Ta(NH2)5⁺_into_these_in_ωB97M-V_eV": 7.01}, {"dissociative attachment": "e⁻ + Ta(NH2)5 → Ta(NH2)4⁻ + NH2", "eV": {"ωB97M-V": 3.79, "PBE0-D3(BJ)": 3.88, "r²SCAN-D4": 3.87, "B2GP-PLYP-D3(BJ)": 3.82, "CCSD(T)": 3.63}, "agreement": "They agree on its sign, and span 0.25 eV (7% of ωB97M-V's).", "of_which_eV": {"zero-point": -0.29, "spin–orbit": 0.02}, "dissociation_energy_of_Ta(NH2)5⁻_into_these_in_ωB97M-V_eV": 3.84}, {"dissociative attachment": "e⁻ + Ta(NH2)5 → Ta(NH2)4 + NH2⁻", "eV": {"ωB97M-V": 2.87, "PBE0-D3(BJ)": 2.92, "r²SCAN-D4": 3.02, "B2GP-PLYP-D3(BJ)": 3.0, "CCSD(T)": 2.92}, "agreement": "They agree on its sign, and span 0.15 eV (5% of ωB97M-V's).", "of_which_eV": {"zero-point": -0.22, "spin–orbit": -0.01}, "dissociation_energy_of_Ta(NH2)5⁻_into_these_in_ωB97M-V_eV": 2.92}, {"ion pair": "e⁻ + Ta(NH2)5 → Ta(NH2)4⁺ + NH2⁻ + e⁻", "eV": {"ωB97M-V": 7.9, "PBE0-D3(BJ)": 7.86, "r²SCAN-D4": 7.84, "B2GP-PLYP-D3(BJ)": 7.91, "CCSD(T)": 7.94}, "agreement": "They agree on its sign, and span 0.10 eV (1% of ωB97M-V's).", "of_which_eV": {"zero-point": -0.19, "spin–orbit": -0.03}}]}], "notes": ["In ωB97M-V the lowest dissociative ionisation here is e⁻ + Ta(NH2)5 → Ta(NH2)4⁺ + NH2 + 2 e⁻, at 8.57 eV. It's the lowest in the other methods too.", "In ωB97M-V the lowest dissociative attachment here is e⁻ + Ta(NH2)5 → Ta(NH2)4 + NH2⁻, at 2.87 eV. It's the lowest in the other methods too."]}, "structures": [{"species": "Ta(NH2)5", "spin": "singlet", "in_ωB97X-D3(BJ)": {"parts": [{"part": "Ta", "count": 1, "Hirshfeld_charge_e": 0.74}, {"part": "NH2", "count": 2, "distances_Å": {"Ta–N": 2.007}, "Hirshfeld_charge_e": -0.16}, {"part": "NH2", "count": 2, "distances_Å": {"Ta–N": 2.032}, "Hirshfeld_charge_e": -0.15}, {"part": "NH2", "count": 1, "distances_Å": {"Ta–N": 1.995}, "Hirshfeld_charge_e": -0.13}], "angles_degrees": {"N–Ta–N": [85, 92, 93, 119, 122, 174]}, "zero_point_energy_eV": 3.446, "atoms_Å": "Ta 0.000 0.000 0.000; N -0.257 -0.103 -1.988; H 0.482 -0.229 -2.662; H -1.151 0.010 -2.440; N -2.002 -0.081 0.340; H -2.636 0.697 0.462; H -2.543 -0.934 0.266; N 1.965 0.261 -0.448; H 2.354 0.669 -1.287; H 2.710 0.126 0.224; N 0.346 -1.680 1.019; H -0.179 -1.977 1.828; H 1.071 -2.346 0.793; N -0.083 1.741 0.995; H 0.643 2.439 0.955; H -0.861 2.052 1.556"}}, {"species": "Ta(NH2)5⁺", "spin": "doublet", "⟨S²⟩_in_ωB97M-V": 0.76, "starts_relaxed": {"by the learned potential": 36, "by DFT": 3}, "in_ωB97X-D3(BJ)": {"parts": [{"part": "Ta", "count": 1, "Hirshfeld_charge_e": 0.82, "Hirshfeld_spin": -0.01}, {"part": "NH2", "count": 1, "distances_Å": {"Ta–N": 1.964}, "Hirshfeld_charge_e": 0.02, "Hirshfeld_spin": 0.12}, {"part": "NH2", "count": 1, "distances_Å": {"Ta–N": 2.323}, "Hirshfeld_charge_e": 0.26, "Hirshfeld_spin": 0.88}, {"part": "NH2", "count": 1, "distances_Å": {"Ta–N": 1.954}, "Hirshfeld_charge_e": -0.01, "Hirshfeld_spin": 0.0}, {"part": "NH2", "count": 2, "distances_Å": {"Ta–N": 1.967}, "Hirshfeld_charge_e": -0.05, "Hirshfeld_spin": 0.01}], "angles_degrees": {"N–Ta–N": [80, 81, 99, 100, 114, 123, 178]}, "zero_point_energy_eV": 3.443, "atoms_Å": "Ta 0.000 0.000 0.000; N -0.663 -0.072 -1.848; H -0.780 -0.920 -2.392; H -1.000 0.726 -2.376; N -2.257 -0.317 0.452; H -2.965 0.421 0.419; H -2.740 -1.217 0.401; N 1.909 0.268 -0.319; H 2.352 0.335 -1.228; H 2.615 0.361 0.405; N 0.074 -1.747 0.901; H -0.605 -2.147 1.535; H 0.918 -2.307 0.910; N -0.399 1.683 0.938; H 0.261 2.451 0.958; H -1.156 1.870 1.581"}}, {"species": "Ta(NH2)5⁻", "spin": "doublet", "⟨S²⟩_in_ωB97M-V": 0.75, "starts_relaxed": {"by the learned potential": 36, "by DFT": 3}, "in_ωB97X-D3(BJ)": {"parts": [{"part": "Ta", "count": 1, "Hirshfeld_charge_e": 0.49, "Hirshfeld_spin": 0.78}, {"part": "NH2", "count": 2, "distances_Å": {"Ta–N": 2.062}, "Hirshfeld_charge_e": -0.3, "Hirshfeld_spin": 0.05}, {"part": "NH2", "count": 2, "distances_Å": {"Ta–N": 2.096}, "Hirshfeld_charge_e": -0.32, "Hirshfeld_spin": 0.06}, {"part": "NH2", "count": 1, "distances_Å": {"Ta–N": 2.051}, "Hirshfeld_charge_e": -0.26, "Hirshfeld_spin": 0.01}], "angles_degrees": {"N–Ta–N": [88, 94, 95, 118, 124, 171]}, "zero_point_energy_eV": 3.335, "atoms_Å": "Ta 0.000 0.000 0.000; N -0.368 0.052 -2.029; H 0.351 0.030 -2.741; H -1.266 -0.146 -2.450; N -2.046 -0.355 0.286; H -2.791 -0.098 -0.353; H -2.455 -0.922 1.022; N 2.047 0.070 -0.447; H 2.461 0.443 -1.295; H 2.788 -0.374 0.086; N 0.371 -1.721 1.073; H -0.346 -2.350 1.412; H 1.272 -2.179 1.127; N -0.002 1.782 1.015; H 0.819 2.349 1.160; H -0.816 2.177 1.460"}}], "run_times": ["ωB97X-D3(BJ) relaxations of a neutral species, with its vibrations, and its single points in four functionals and with spin–orbit coupling, and its ions at that structure, its Hartree–Fock orbitals and its dipole in small fields, in PySCF, 2 runs (13 to 16 atoms): 841 to 1,085 s each on 8 vCPUs (AMD EPYC, Intel Xeon).", "CCSD(T) in a quadruple-zeta basis, in PySCF, 5 runs (16 atoms): 441 to 6,972 s each on 32 vCPUs (AMD EPYC, Intel Xeon).", "search over the ions' shapes, conformers and spins, with the learned potential OrbMol-v2, 3 runs (3 to 16 atoms): 16 to 134 s each on 4 vCPUs (AMD EPYC).", "ωB97X-D3(BJ) relaxations of a cation, with its vibrations, and its single points in four functionals and with spin–orbit coupling, in PySCF, 2 runs (13 to 16 atoms): 735 to 1,251 s each on 8 vCPUs (AMD EPYC).", "ωB97X-D3(BJ) relaxations of an anion, with its vibrations, and its single points in four functionals and with spin–orbit coupling, in PySCF, 2 runs (13 to 16 atoms): 1,215 to 1,597 s each on 8 vCPUs (AMD EPYC).", "CCSD(T) in a quadruple-zeta basis, in PySCF, 5 runs (13 atoms): 305 to 2,495 s each on 16 vCPUs (AMD EPYC, Intel Xeon).", "ωB97X-D3(BJ) relaxations of a neutral species, with its vibrations, and its single points in four functionals and with spin–orbit coupling, and its ions at that structure, its Hartree–Fock orbitals and its dipole in small fields, in PySCF (3 atoms): 36 s on 4 vCPUs (AMD EPYC).", "CCSD(T) in a quadruple-zeta basis, in PySCF, 3 runs (3 atoms): 9 to 10 s each on 4 vCPUs (AMD EPYC).", "ωB97X-D3(BJ) relaxations of a cation, with its vibrations, and its single points in four functionals and with spin–orbit coupling, in PySCF (3 atoms): 22 s on 4 vCPUs (AMD EPYC).", "ωB97X-D3(BJ) relaxations of an anion, with its vibrations, and its single points in four functionals and with spin–orbit coupling, in PySCF (3 atoms): 26 s on 4 vCPUs (AMD EPYC)."]}